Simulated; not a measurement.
{"formula": "YMoON2", "space_group": "P1", "property": "electric field gradients and quadrupole couplings", "method": {"name": "r²SCAN", "program": "dft", "known_error": "In our tests on 74 crystals, 83 quadrupole couplings of various elements lay typically 10% from the measured ones, and within 25% four times in five, though small ones can be far off."}, "notes": ["The gradients are for atoms at rest. Vzz is the tensor's principal value of largest size. A coupling is the size of eQVzz/h, for the isotope's tabulated quadrupole moment Q (Stone, IAEA, INDC(NDS)-0833, 2021). A site's number counts its element's sites in the structure's order."], "caution": "Some of these results are doubtful; see the notes after them.", "structure": {"cell": {"a": 5.421, "b": 9.617, "c": 9.621, "alpha": 108.1, "beta": 90.11, "gamma": 90.35}, "sites": [["Y", "1a", 0, 0, 0], ["Y", "1a", -0.0011, 0.5048, 0.5048], ["Y", "1a", 0.0184, 0.19, 0.6985], ["Y", "1a", 0.0354, 0.6876, 0.1875], ["Y", "1a", 0.4945, 0.4338, 0.9313], ["Y", "1a", 0.5023, 0.9312, 0.4293], ["Y", "1a", 0.5232, 0.2378, 0.2452], ["Y", "1a", 0.538, 0.747, 0.7435], ["Mo", "1a", 0.0027, 0.1058, 0.3631], ["Mo", "1a", 0.0466, 0.8468, 0.5799], ["Mo", "1a", 0.4921, 0.0937, 0.8585], ["Mo", "1a", 0.4936, 0.3515, 0.5886], ["Mo", "1a", 0.5057, 0.571, 0.3299], ["Mo", "1a", 0.5444, 0.848, 0.0862], ["Mo", "1a", 0.9916, 0.578, 0.8426], ["Mo", "1a", 0.9967, 0.346, 0.0883], ["O", "1a", 0.1239, 0.1901, 0.2004], ["O", "1a", 0.1317, 0.6984, 0.7052], ["O", "1a", 0.2302, 0.9022, 0.2232], ["O", "1a", 0.3236, 0.6602, 0.9804], ["O", "1a", 0.6179, 0.231, 0.7377], ["O", "1a", 0.6372, 0.7334, 0.2428], ["O", "1a", 0.7286, 0.7128, 0.53], ["O", "1a", 0.8252, 0.9573, 0.774], ["N", "1a", 0.2135, 0.4167, 0.7187], ["N", "1a", 0.2177, 0.2126, 0.9254], ["N", "1a", 0.2209, 0.7184, 0.4241], ["N", "1a", 0.316, 0.4677, 0.172], ["N", "1a", 0.3165, 0.9661, 0.6716], ["N", "1a", 0.3192, 0.1651, 0.4662], ["N", "1a", 0.4274, 0.454, 0.4541], ["N", "1a", 0.4298, 0.9527, 0.9618], ["N", "1a", 0.7152, 0.51, 0.7171], ["N", "1a", 0.7155, 0.2125, 0.014], ["N", "1a", 0.7258, 0.009, 0.2156], ["N", "1a", 0.8133, 0.7582, 0.9683], ["N", "1a", 0.8187, 0.2622, 0.4636], ["N", "1a", 0.8177, 0.4629, 0.2683], ["N", "1a", 0.9252, 0.9805, 0.4864], ["N", "1a", 0.9277, 0.4709, 0.9743]], "relaxed_in": "r²SCAN", "starting_structure": "a calculated one from the Open Quantum Materials Database"}, "values": {"sites": {"Y1": {"Vzz_1e21_V_per_m2": -6.98, "asymmetry": 0.43}, "Y2": {"Vzz_1e21_V_per_m2": -5.91, "asymmetry": 0.16}, "Y3": {"Vzz_1e21_V_per_m2": -6.49, "asymmetry": 0.48}, "Y4": {"Vzz_1e21_V_per_m2": -4.95, "asymmetry": 0.54}, "Y5": {"Vzz_1e21_V_per_m2": -6.8, "asymmetry": 0.36}, "Y6": {"Vzz_1e21_V_per_m2": -5.99, "asymmetry": 0.67}, "Y7": {"Vzz_1e21_V_per_m2": -4.15, "asymmetry": 0.58}, "Y8": {"Vzz_1e21_V_per_m2": -5.98, "asymmetry": 0.46}, "Mo1": {"Vzz_1e21_V_per_m2": -10.0, "asymmetry": 0.87, "isotope": "95Mo", "quadrupole_coupling_size_MHz": 5.35, "highest_NQR_line_MHz": 1.44}, "Mo2": {"Vzz_1e21_V_per_m2": -4.69, "asymmetry": 0.4, "isotope": "95Mo", "quadrupole_coupling_size_MHz": 2.49, "highest_NQR_line_MHz": 0.726}, "Mo3": {"Vzz_1e21_V_per_m2": -8.48, "asymmetry": 0.59, "isotope": "95Mo", "quadrupole_coupling_size_MHz": 4.51, "highest_NQR_line_MHz": 1.28}, "Mo4": {"Vzz_1e21_V_per_m2": 6.35, "asymmetry": 0.62, "isotope": "95Mo", "quadrupole_coupling_size_MHz": 3.38, "highest_NQR_line_MHz": 0.951}, "Mo5": {"Vzz_1e21_V_per_m2": 9.52, "asymmetry": 0.66, "isotope": "95Mo", "quadrupole_coupling_size_MHz": 5.06, "highest_NQR_line_MHz": 1.42}, "Mo6": {"Vzz_1e21_V_per_m2": -3.64, "asymmetry": 0.25, "isotope": "95Mo", "quadrupole_coupling_size_MHz": 1.93, "highest_NQR_line_MHz": 0.573}, "Mo7": {"Vzz_1e21_V_per_m2": -7.96, "asymmetry": 0.88, "isotope": "95Mo", "quadrupole_coupling_size_MHz": 4.23, "highest_NQR_line_MHz": 1.14}, "Mo8": {"Vzz_1e21_V_per_m2": 6.74, "asymmetry": 0.35, "isotope": "95Mo", "quadrupole_coupling_size_MHz": 3.59, "highest_NQR_line_MHz": 1.05}, "O1": {"Vzz_1e21_V_per_m2": 4.16, "asymmetry": 0.25, "isotope": "17O", "quadrupole_coupling_size_MHz": 2.57, "highest_NQR_line_MHz": 0.763}, "O2": {"Vzz_1e21_V_per_m2": 3.64, "asymmetry": 0.58, "isotope": "17O", "quadrupole_coupling_size_MHz": 2.25, "highest_NQR_line_MHz": 0.639}, "O3": {"Vzz_1e21_V_per_m2": -3.02, "asymmetry": 0.96, "isotope": "17O", "quadrupole_coupling_size_MHz": 1.87, "highest_NQR_line_MHz": 0.498}, "O4": {"Vzz_1e21_V_per_m2": 3.3, "asymmetry": 0.73, "isotope": "17O", "quadrupole_coupling_size_MHz": 2.04, "highest_NQR_line_MHz": 0.566}, "O5": {"Vzz_1e21_V_per_m2": 4.16, "asymmetry": 0.57, "isotope": "17O", "quadrupole_coupling_size_MHz": 2.57, "highest_NQR_line_MHz": 0.731}, "O6": {"Vzz_1e21_V_per_m2": 3.81, "asymmetry": 0.23, "isotope": "17O", "quadrupole_coupling_size_MHz": 2.36, "highest_NQR_line_MHz": 0.7}, "O7": {"Vzz_1e21_V_per_m2": -3.3, "asymmetry": 0.91, "isotope": "17O", "quadrupole_coupling_size_MHz": 2.04, "highest_NQR_line_MHz": 0.548}, "O8": {"Vzz_1e21_V_per_m2": 2.95, "asymmetry": 0.99, "isotope": "17O", "quadrupole_coupling_size_MHz": 1.83, "highest_NQR_line_MHz": 0.484}, "N1": {"Vzz_1e21_V_per_m2": -1.77, "asymmetry": 0.7, "Vzz_axis": "at 16° to its shortest bond (to Mo)", "isotope": "14N", "quadrupole_coupling_size_MHz": 0.877, "highest_NQR_line_MHz": 0.81}, "N2": {"Vzz_1e21_V_per_m2": -2.46, "asymmetry": 0.9, "Vzz_axis": "towards a neighbouring Mo", "isotope": "14N", "quadrupole_coupling_size_MHz": 1.22, "highest_NQR_line_MHz": 1.18}, "N3": {"Vzz_1e21_V_per_m2": -1.95, "asymmetry": 0.71, "Vzz_axis": "at 13° to its shortest bond (to Mo)", "isotope": "14N", "quadrupole_coupling_size_MHz": 0.964, "highest_NQR_line_MHz": 0.895}, "N4": {"Vzz_1e21_V_per_m2": 2.24, "asymmetry": 0.99, "isotope": "14N", "quadrupole_coupling_size_MHz": 1.11, "highest_NQR_line_MHz": 1.11}, "N5": {"Vzz_1e21_V_per_m2": -2.29, "asymmetry": 0.92, "Vzz_axis": "towards a neighbouring Mo", "isotope": "14N", "quadrupole_coupling_size_MHz": 1.13, "highest_NQR_line_MHz": 1.11}, "N6": {"Vzz_1e21_V_per_m2": 3.15, "asymmetry": 0.44, "Vzz_axis": "at 84° to its shortest bond (to Mo)", "isotope": "14N", "quadrupole_coupling_size_MHz": 1.55, "highest_NQR_line_MHz": 1.34}, "N7": {"Vzz_1e21_V_per_m2": -2.18, "asymmetry": 0.48, "Vzz_axis": "towards a neighbouring Mo", "isotope": "14N", "quadrupole_coupling_size_MHz": 1.08, "highest_NQR_line_MHz": 0.935}, "N8": {"Vzz_1e21_V_per_m2": -1.89, "asymmetry": 0.58, "Vzz_axis": "towards a neighbouring Mo", "isotope": "14N", "quadrupole_coupling_size_MHz": 0.932, "highest_NQR_line_MHz": 0.835}, "N9": {"Vzz_1e21_V_per_m2": -2.28, "asymmetry": 0.64, "Vzz_axis": "towards a neighbouring Mo", "isotope": "14N", "quadrupole_coupling_size_MHz": 1.13, "highest_NQR_line_MHz": 1.02}, "N10": {"Vzz_1e21_V_per_m2": -2.27, "asymmetry": 0.78, "Vzz_axis": "towards a neighbouring Mo", "isotope": "14N", "quadrupole_coupling_size_MHz": 1.12, "highest_NQR_line_MHz": 1.06}, "N11": {"Vzz_1e21_V_per_m2": -1.86, "asymmetry": 0.94, "Vzz_axis": "at 15° to its shortest bond (to Mo)", "isotope": "14N", "quadrupole_coupling_size_MHz": 0.918, "highest_NQR_line_MHz": 0.905}, "N12": {"Vzz_1e21_V_per_m2": -2.44, "asymmetry": 0.84, "Vzz_axis": "towards a neighbouring Mo", "isotope": "14N", "quadrupole_coupling_size_MHz": 1.2, "highest_NQR_line_MHz": 1.16}, "N13": {"Vzz_1e21_V_per_m2": -2.48, "asymmetry": 0.84, "Vzz_axis": "towards a neighbouring Mo", "isotope": "14N", "quadrupole_coupling_size_MHz": 1.23, "highest_NQR_line_MHz": 1.18}, "N14": {"Vzz_1e21_V_per_m2": 2.6, "asymmetry": 0.31, "Vzz_axis": "at 84° to its shortest bond (to Mo)", "isotope": "14N", "quadrupole_coupling_size_MHz": 1.29, "highest_NQR_line_MHz": 1.06}, "N15": {"Vzz_1e21_V_per_m2": -1.35, "asymmetry": 0.64, "Vzz_axis": "at 16° to its shortest bond (to Mo)", "isotope": "14N", "quadrupole_coupling_size_MHz": 0.665, "highest_NQR_line_MHz": 0.605}, "N16": {"Vzz_1e21_V_per_m2": -2.55, "asymmetry": 0.29, "Vzz_axis": "towards a neighbouring Mo", "isotope": "14N", "quadrupole_coupling_size_MHz": 1.26, "highest_NQR_line_MHz": 1.04}}}, "ground_state": {"method": "r²SCAN", "program": "dft", "energy_above_hull_meV_per_atom": 100, "magnetic_order": "none"}, "notes_on_the_results": {"notes": ["By Löwdin's projections, N14's p orbital along the axis of Vzz holds 1.34 electrons, and the two across it 1.42 each on average; N16's p orbital along the axis of Vzz holds 1.39 electrons, and the two across it 1.34 each on average; N6's p orbital along the axis of Vzz holds 1.32 electrons, and the two across it 1.43 each on average. These counts move charge from anions to cations, so they compare only between sites with like neighbours, and to about 0.03 electron. In our tests an imbalance of under 0.2 electron followed the gradient poorly.", "At Y1, Y2, Y3, Y4, Y5, Y6, Y7, Y8, Mo1, Mo2, Mo3, Mo4, Mo5, Mo6, Mo7, Mo8, O1, O2, O3, O4, O5, O6, O7 and O8, a coarser mesh of k-points may change the gradient by up to a quarter, or by 0.04 × 10²¹ V/m² where it is small.", "Where the asymmetry is near 1, Vzz's sign and axis say little."]}, "run_times": {"this_property": ["r²SCAN single point with electric field gradients, 2 runs (40 atoms): 58 s (120 k-points) and 71 s (240 k-points) on 16 vCPUs (AMD EPYC).", "r²SCAN single point (40 atoms, 200 k-points): 5.2 min on 16 vCPUs (Intel Xeon).", "Together these used 2.0 vCPU-hours."]}}